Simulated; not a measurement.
{"formula": "Rh3ZnC", "space_group": "Pm-3m", "property": "relaxed structure and formation energy", "method": {"name": "r²SCAN", "program": "dft", "known_error": "On alloys and other crystals with few anions or none in our tests, it missed measured formation enthalpies by 0.05 eV per atom and volumes by 1.5% on average. Its competing phases and elements may have used any of our builds. Put on one zero, their energies agreed within 0.13 meV per atom in nine of ten, but about one magnetic run in fifty ended in another state."}, "notes": ["A learned potential took the relaxation's first steps, and DFT finished it. No distortion of lower symmetry was looked for, except any that an order of spins or orbitals brings, so the crystal may be unstable against one.", "The hull is built from a list of measured and predicted phases of these elements, in the same method. Most of those were relaxed by a learned potential and then loosely by DFT, which in a few left the potential's cell as it was.", "In our tests the cohesive energies of 22 transition metals missed by 0.4 eV per atom on average, and a compound carries its elements' errors in proportion.", "The states at the Fermi level are averaged over about 0.1 eV.", "Our list of phases has no other structure of this formula, so none was compared."], "values": {"formation_energy_eV_per_atom": -0.095, "energy_above_hull_meV_per_atom": 79, "cohesive_energy_eV_per_atom": 5.18, "band_gap_eV": 0.0, "states_at_fermi_level_per_eV_per_atom": 0.69, "unenhanced_sommerfeld_coefficient_mJ_per_K2_per_mol_of_atoms": 1.62, "density_g_per_cm3": 10.01, "volume_Å3_per_atom": 12.82, "magnetic_order": "none", "dimensions_of_bonding": 3, "is_polar": false, "nearest_neighbours_Å": {"Rh–C": 2.0, "Rh–Zn": 2.83}, "neighbours": {"Rh": "2 C at 2.00 Å (180° apart), 8 Rh at 2.83 Å and 4 Zn at 2.83 Å", "Zn": "12 Rh at 2.83 Å [cuboctahedron]", "C": "6 Rh at 2.00 Å [CRh₆ octahedron]"}, "lowest_mixture_of_other_formulas": [{"formula": "RhZn", "space_group": "Pm-3m", "share_of_atoms": 0.4, "formation_energy_eV_per_atom": -0.436, "structure_is_from": "the Materials Project"}, {"formula": "Rh", "share_of_atoms": 0.4}, {"formula": "C", "share_of_atoms": 0.2}], "energy_above_that_mixture_meV_per_atom": 79}, "structure": {"cell": {"a": 4.002}, "sites": [["Rh", "3c", 0, 0.5, 0.5], ["Zn", "1a", 0, 0, 0], ["C", "1b", 0.5, 0.5, 0.5]], "relaxed_in": "r²SCAN", "before_relaxation": {"source": "a calculated one from the Open Quantum Materials Database", "space_group": "Pm-3m", "cell": {"a": 4.042}, "sites": [["Rh", "3c", 0, 0.5, 0.5], ["Zn", "1a", 0, 0, 0], ["C", "1b", 0.5, 0.5, 0.5]]}}, "notes_on_the_results": {"notes": ["The formation energy is relative to fcc Rh, hcp Zn and graphite.", "The relaxed crystal is itself among the listed phases, one built by analogy.", "No lower state came from starting with parallel or opposed spins."]}, "run_times": {"relaxation_and_ground_state": ["The learned potential PET-MAD, first guess at the structure, which DFT may not use (5 atoms): 14 s on 4 vCPUs (AMD EPYC).", "r²SCAN single point, 12 runs: from 5 s (5 atoms, 500 k-points, light settings) to 20 s (10 atoms, 432 k-points, spin-polarised, light settings) on 4 vCPUs (AMD EPYC), summing to 1.8 min.", "r²SCAN relaxation (5 atoms, 9×9×9 k-mesh, 4 steps): 6 s on 4 vCPUs (AMD EPYC).", "r²SCAN single point with band energies (5 atoms, 686 k-points, bands at 140 k-points): 11 s on 4 vCPUs (AMD EPYC).", "Together these used 9.1 vCPU-minutes."]}}